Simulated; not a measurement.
{"formula": "Ca2Cr2O7", "space_group": "P-1", "property": "band gap", "method": {"name": "HSE06, without phonons or spin–orbit coupling", "program": "dft", "known_error": "In our tests on 44 magnetic insulators of 3d metals, HSE06 missed the measured gap, mostly an edge of absorption, by 0.7 eV on average, and was usually too wide."}, "notes": ["The least direct gap is taken within one spin.", "HSE06's band edges were sought on its k-mesh, at points where the ground state's bands lie at or near their edges, and where its own levels pointed to a narrower gap. So a place that symmetry doesn't fix is usually taken from those bands, and is only rough.", "HSE06 can hold up moments and open a false gap in a compound that is really a metal, as many with one d electron or a mixed valence are.", "Coordinates of k are in the reciprocal axes of the conventional cell.", "The remaining notes are on the crystal's structure and ground state.", "r²SCAN+U can choose the wrong magnetic order, or give one to a crystal that really has none."], "caution": "The crystal's structure or ground state is in some doubt; see the notes after the results.", "values": {"band_gap_eV": 1.8, "gap_type": "indirect", "valence_top_at": "zone-boundary point k = (0.5, 0.5, 0.5)", "conduction_bottom_at": "near k = (0.01, −0.11, 0.39)", "least_direct_gap_eV": 1.93, "least_direct_gap_at": "near k = (0.17, −0.33, 0.49)", "sizes_of_the_largest_moments_within_atomic_spheres_μB": {"Cr": 0.83, "O": 0.1}}, "structure": {"cell": {"a": 6.655, "b": 6.903, "c": 6.964, "alpha": 86, "beta": 62.92, "gamma": 83.82}, "sites": [["Ca", "2i", 0.2273, 0.4222, 0.2371], ["Ca", "2i", 0.2418, 0.8399, 0.8256], ["Cr", "2i", 0.2239, 0.934, 0.349], ["Cr", "2i", 0.3055, 0.3375, 0.7309], ["O", "2i", 0.0277, 0.8946, 0.6309], ["O", "2i", 0.1429, 0.1792, 0.9186], ["O", "2i", 0.1575, 0.4502, 0.6074], ["O", "2i", 0.2374, 0.7748, 0.1827], ["O", "2i", 0.3712, 0.5066, 0.8578], ["O", "2i", 0.3919, 0.1198, 0.2517], ["O", "2i", 0.4476, 0.7911, 0.4348]], "relaxed_in": "r²SCAN+U (U = 1 eV on Cr)", "starting_structure": "a guess, made by putting other elements into another crystal's structure, and relaxing or resizing it with learned potentials"}, "ground_state": {"method": "r²SCAN+U", "program": "dft", "energy_above_hull_meV_per_atom": 55, "band_gap_eV": 0.19, "magnetic_order": "ferromagnetic", "kind_of_order_is_decided_in_this_method": false}, "notes_on_the_results": {"notes": ["Both edges belong to the majority spin.", "The remaining notes are on the crystal's structure and ground state.", "The magnetic order is undecided, since the lowest states are too close to rank with confidence.", "The gap depends on the order: in r²SCAN+U and on the same k-points, another state, with opposed spins and no net moment, has a gap that is 0.12 eV wider."]}, "run_times": {"this_property": ["HSE06 single point with band energies, 2 runs (22 atoms, 36 k-points, spin-polarised): 2.1 min (bands at 8 k-points) and 3.3 min (bands at 14 k-points) on 16 vCPUs."]}}